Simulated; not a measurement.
{"formula": "Rb6Si10O23", "space_group": "Amm2", "property": "surface energy and band edges", "of": {"face": "(1 2 0)", "terminations": ["O (out of RbO2), with Rb at 0.10 Å, O (out of SiO) at 0.18 Å, Si at 0.34 Å, O at 0.72 Å, O at 0.86 Å, Si at 1.34 Å, RbO2 (out of RbO3) at 1.49 Å and Si at 1.66 Å beneath it as cut", "O (out of RbO3), with O at 0.90 Å, Si (out of SiO) at 1.29 Å, RbO (out of RbO2) at 1.56 Å and Si at 2.04 Å beneath it as cut"]}, "method": {"name": "r²SCAN on a slab", "program": "dft"}, "notes": ["The cut isn't flat, but goes round some atoms.", "The cut breaks 19.4 Rb–O (2.99 to 3.69 Å) and 3.7 Si–O (1.62 to 1.66 Å) bonds per nm², for the two new faces together.", "The slab's two sides differ, so its energy and stress are their means, and any pair of numbers is in the order of the terminations.", "The slab is bare and stoichiometric. A learned potential (PET-OMat) chose its cut.", "The remaining notes are on the crystal's structure and ground state.", "The gap in r²SCAN is typically 20 to 30% too narrow, by our tests."], "caution": "Some of these results are doubtful; see the notes after them.", "values": {"mean_surface_energy_J_per_m2": null, "ionisation_energy_eV": null, "electron_affinity_eV": null}, "structure": {"cell": {"a": 8.122, "b": 16.454, "c": 9.348}, "sites": [["Rb", "2a", 0, 0, 0.0034], ["Rb", "2b", 0.5, 0, 0], ["Rb", "4d", 0, 0.121, 0.6343], ["Rb", "4e", 0.5, 0.1195, 0.6353], ["Si", "4c", 0.2001, 0, 0.3566], ["Si", "8f", 0.1898, 0.204, 0.9429], ["Si", "8f", 0.3117, 0.1697, 0.238], ["O", "2a", 0, 0, 0.3388], ["O", "4c", 0.2589, 0, 0.5161], ["O", "4d", 0, 0.2304, 0.9049], ["O", "4e", 0.5, 0.1743, 0.1809], ["O", "8f", 0.1993, 0.2138, 0.119], ["O", "8f", 0.2434, 0.1196, 0.8805], ["O", "8f", 0.2625, 0.0758, 0.2554], ["O", "8f", 0.2981, 0.2165, 0.3891]], "relaxed_in": "r²SCAN", "starting_structure": "a calculated one from the Materials Project", "slab": {"atoms": 117, "thickness_A": 17.3, "surface_cell": {"a": 9.35, "b": 12.47, "gamma": 68.0}}}, "ground_state": {"method": "r²SCAN", "program": "dft", "energy_above_hull_meV_per_atom": 7, "magnetic_order": "none"}, "notes_on_the_results": {"notes": ["As cut, the slab has an electric field inside, from a polar cut or from charge that passes between its sides, and it wasn't relaxed. Another termination of this face needn't have one. Such a field tilts a slab's levels, and makes its energy depend on its thickness. So its figures are unreliable, and none is given as a value.", "The remaining notes are on the crystal's structure and ground state.", "Another structure of this formula, a measured one (COD 1528018) in space group Amm2 too but with its atoms arranged differently, lies 6 meV per atom below the crystal."], "on_the_method": {"known_error": "None applies, since it gives no value."}}, "run_times": {"this_property": ["The learned potential PET-OMat, first guess at the structure, which DFT may not use (39 atoms): 10 s on 4 vCPUs (AMD EPYC).", "The learned potential PET-OMat, screening and relaxations of candidate slabs, 6 runs: from 2.7 min (at most 128 atoms, 1 face) to 34 min (at most 128 atoms, 12 faces) on 16 vCPUs, summing to 66 min.", "r²SCAN single point, 21 runs: from 35 s (78 atoms, 9 k-points, cell with vacuum) to 6.8 min (117 atoms, 30 k-points, cell with vacuum) on 16 vCPUs, summing to 57 min.", "r²SCAN single point, 5 runs (39 atoms): from 24 s (3×3×3 k-mesh) to 55 s (30 k-points) on 4 vCPUs (AMD EPYC), summing to 3.0 min.", "r²SCAN relaxation in a fixed cell (78 atoms, 4 k-points, cell with vacuum, 28 steps): 1.9 min on 16 vCPUs (AMD EPYC).", "r²SCAN single point with band energies, 2 runs (39 atoms, bands at 1 k-point): 15 s (8 k-points) and 28 s (3×3×3 k-mesh) on 4 vCPUs (AMD EPYC).", "HSE06 single point (39 atoms, 8 k-points): 20 s on 16 vCPUs (AMD EPYC).", "Together these used 34 vCPU-hours.", "These runs were for 10 cuts of its faces together."]}}